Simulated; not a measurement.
{"formula": "In3Ga8Sn3", "space_group": "Immm", "property": "Bader charges", "method": {"name": "r²SCAN, with Bader's analysis of the density", "program": "our DFT code", "known_error": "In our tests on over 100 crystals, our DFT code's and VASP's mean charges of an element differed by 0.01 e in the median, and by about 0.3 e at most, in perchlorates, where our DFT code's match a calculation with all the electrons."}, "notes": ["Sites are numbered by element in the order of the structure's list, and are given only where an element's atoms differ by 0.05 e or more.", "A Bader charge is not an oxidation state: in a salt it's usually smaller, and in an alloy it also counts how the atoms share the space.", "Our own script averages the atoms' charges, and gives any maximum of the density on a bond between two like atoms of a non-metal or metalloid to those atoms.", "Electrons between the atoms, as in an electride, count as an atom's unless the density has a maximum there.", "The values leave out spin–orbit coupling.", "The remaining notes are on the crystal's structure and ground state.", "r²SCAN puts grey tin, the reference for Sn, about 0.1 eV per atom too far below white tin, the metal (against the real difference in Mehl et al., arXiv:2010.07168). So a metal's formation energy can be about 0.1 eV too high for each Sn atom, as our fit to measured intermetallics also finds, with a wide scatter. That changes its energy above the hull only where elemental Sn is a competing phase."], "structure": {"cell": {"a": 4.305, "b": 11.414, "c": 12.811}, "sites": [["In", "2a", 0, 0, 0], ["In", "4i", 0, 0, 0.3139], ["Ga", "8l", 0, 0.2488, 0.1607], ["Ga", "8l", 0, 0.3891, 0.326], ["Sn", "2d", 0.5, 0, 0.5], ["Sn", "4h", 0, 0.219, 0.5]], "relaxed_in": "r²SCAN", "starting_structure": "a calculated one from the Alexandria database"}, "values": {"mean_charges_e": {"In": 0.28, "Ga": -0.1, "Sn": -0.01}, "charges_of_unlike_sites_e": {"In1": 0.33, "In2": 0.25, "Ga1": -0.02, "Ga2": -0.18, "Sn1": 0.02, "Sn2": -0.03}, "mean_basin_volumes_Å3": {"In": 25.2, "Ga": 19.9, "Sn": 26.7}}, "ground_state": {"method": "r²SCAN", "program": "our DFT code", "energy_above_hull_meV_per_atom": 117, "magnetic_order": "none"}, "run_times": {"this_property": ["Our DFT code, r²SCAN single point with Bader charges (14 atoms, 288 k-points): 19 s on 16 vCPUs (Intel Xeon)."]}}